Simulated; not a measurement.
{"material": "amorphous In₄₄Ga₃₀Zr₂₆ oxide", "family": "amorphous oxide semiconductors", "design": {"base": "In", "second": "Zr", "second_percent": 26, "third": "Ga", "third_percent": 30, "fourth": null, "fourth_percent": 0}, "nominal_atomic_percent": {"Ga": 11.41, "In": 16.73, "O": 61.98, "Zr": 9.89}, "method": "One cell of this glass, which learned potentials quenched from the melt and DFT then relaxed. One cell's values scatter about the glass's. Springs kept the hot anions from pairing. So fast a quench leaves more disorder than a real glass has, and the composition may really crystallise or unmix. VASP then calculated the cells in r²SCAN+rVV10 at one k-point, without spin. A cell counts as relaxed if no force is over 0.15 eV/Å. A learned potential proposes how the ions follow a strain or a field, and directions in which it slides are pinned. That can leave one cell's modulus a fifth too high. The moduli are Voigt's averages, an upper bound. Neighbours are counted within 1.32 times the cation's usual distance to its three nearest anions, and their means are over the cations. The mean bond length averages each kind of bond's median. The formation energy is from the elements' crystals and molecules, whose runs had their own cutoff and k-meshes, with no correction. The electrons' responses are plain r²SCAN's. The spectrum is of independent electrons on a finer mesh, with the empty bands raised by HSE06's shift. Tauc's line is fitted where α is 30,000 to 200,000 per cm, and no gap is given where it ends well below the cells' lowest transitions. The index is at 633 nm, from ε∞ in a finite field, with that spectrum's dispersion.", "check_against_measurements": {"summary": "Against measurements on dense films and bulk glasses of oxides and oxynitrides, this method's mean error, and its root-mean-square error in a change, were: density 1% low and 5% (45 cases); Young's modulus 18% low and 21% (29 cases); index 1% high and 3% (34 cases); dielectric constant κ 3% low and 37% (76 cases); Tauc gap 13% low and 23% (31 cases, and 1 with no value). Over amorphous materials of all sorts, they were 1% high and 2% for 50 bond lengths, and 1% high and 13% for 53 coordination numbers. No formation energy or thermal conductivity was compared.", "properties": {"density": {"bar": "met", "least_change_taken_as_resolved": "12%"}, "Young's modulus": {"bar": "missed, with an error in a change of 21% (23% among films), against a bar of 11% and 64% for predicting no change", "least_change_taken_as_resolved": "26%"}, "refractive index": {"bar": "missed, with an error in a change of 4.1% among films, against a bar of 3.5% and 19% for predicting no change", "least_change_taken_as_resolved": "7%"}, "dielectric constant κ": {"bar": "missed, with an error in a change of 37% (45% among films), against a bar of 15% and 90% for predicting no change", "least_change_taken_as_resolved": "57%"}, "mean bond length": {"bar": "missed, with an error in a change of 2.7% among films, against a bar of 2% and 22% for predicting no change", "least_change_taken_as_resolved": "4%"}, "mean coordination number": {"bar": "missed, with an error in a change of 13% (15% among films), against a bar of 10% and 69% for predicting no change", "least_change_taken_as_resolved": "17%"}}}, "atoms_in_the_cell": {"Ga": 11, "In": 17, "O": 62, "Zr": 10}, "density_g_per_cm3": 5.872, "youngs_modulus_gpa": 112.831, "mean_coordination": 5.421, "mean_bond_length_angstrom": 2.076, "formation_energy_ev_per_atom": -2.385, "static_dielectric_constant": 15.933, "refractive_index": 2.041, "bulk_modulus_gpa": 110.499, "shear_modulus_gpa": 42.424, "electronic_dielectric_constant": 4.009, "hse06_gap_between_levels_at_gamma_ev": 3.211, "failures": [], "structure_from_the_learned_potential": {"cubic_cell_side_angstrom": 10.946, "positions_angstrom": {"Ga": [[9.432, 7.792, 5.152], [5.884, 1.97, 5.367], [3.861, 3.715, 7.354], [1.868, 7.931, 10.78], [0.087, 8.711, 2.658], [3.85, 5.095, 10.373], [1.917, 2.308, 9.745], [4.299, 6.573, 7.735], [7.86, 8.973, 2.484], [10.922, 1.127, 5.46], [0.693, 3.843, 4.029]], "In": [[3.409, 8.447, 2.539], [9.246, 7.666, 10.746], [5.316, 8.691, 5.337], [8.242, 10.791, 5.263], [6.682, 5.493, 9.447], [5.341, 0.308, 8.022], [9.456, 2.866, 10.527], [2.922, 3.248, 1.971], [3.388, 5.812, 4.497], [3.34, 0.217, 0.337], [2.699, 0.433, 4.1], [0.705, 5.258, 0.363], [0.146, 1.081, 2.151], [0.617, 7.416, 7.848], [7.702, 8.343, 7.882], [5.843, 2.77, 0.18], [2.395, 10.618, 7.642]], "O": [[9.728, 5.827, 0.915], [9.358, 2.797, 8.141], [3.075, 3.459, 10.765], [0.346, 3.663, 9.973], [0.872, 10.328, 3.098], [3.442, 7.962, 4.523], [1.584, 0.28, 5.793], [0.21, 2.898, 5.754], [4.609, 1.278, 4.217], [8.206, 6.784, 9.164], [9.798, 4.095, 3.711], [7.245, 8.549, 0.292], [4.588, 4.762, 8.729], [0.772, 1.305, 8.59], [2.525, 6.185, 10.843], [7.567, 3.65, 10.07], [7.603, 7.117, 2.456], [6.459, 1.417, 9.526], [7.116, 1.111, 4.083], [3.427, 0.787, 9.175], [4.368, 1.815, 1.386], [5.591, 6.384, 4.233], [0.862, 9.51, 8.454], [8.35, 6.279, 5.035], [7.108, 9.35, 6.206], [4.86, 7.439, 1.454], [7.526, 4.583, 2.533], [9.798, 0.226, 6.644], [7.021, 4.566, 7.541], [2.249, 3.365, 8.065], [10.574, 7.23, 3.741], [5.106, 6.997, 9.473], [4.357, 5.118, 6.251], [7.711, 10.678, 1.724], [6.259, 9.635, 9.064], [0.312, 7.305, 10.032], [1.527, 1.281, 0.465], [5.898, 7.138, 6.885], [3.226, 9.126, 10.658], [10.924, 5.509, 7.549], [4.981, 2.327, 7.031], [9.629, 2.402, 1.576], [8.939, 9.452, 9.358], [9.184, 0.85, 10.102], [1.558, 7.991, 1.695], [5.509, 4.892, 0.332], [1.699, 4.928, 5.05], [9.773, 8.181, 6.879], [8.951, 9.235, 4.068], [5.472, 10.562, 0.478], [1.627, 2.157, 3.378], [7.079, 1.124, 6.74], [2.7, 7.373, 7.76], [9.759, 1.208, 4.016], [6.881, 2.112, 1.798], [6.853, 3.525, 4.962], [6.063, 9.47, 3.439], [1.206, 4.434, 2.189], [4.156, 4.752, 2.787], [9.658, 8.849, 1.462], [3.63, 10.483, 2.44], [4.209, 10.157, 6.658]], "Zr": [[5.298, 8.551, 10.692], [0.252, 3.667, 7.614], [8.255, 2.683, 3.185], [7.427, 2.685, 8.038], [7.558, 10.6, 10.631], [9.179, 5.841, 2.878], [5.767, 0.407, 2.537], [10.271, 10.853, 8.554], [5.902, 5.834, 2.307], [6.672, 5.427, 5.685]]}}, "structure_relaxed_by_dft": {"cubic_cell_side_angstrom": 10.935, "positions_angstrom": {"Ga": [[9.428, 7.778, 5.149], [5.867, 1.964, 5.355], [3.847, 3.709, 7.345], [1.858, 7.945, 10.754], [0.086, 8.699, 2.675], [3.847, 5.099, 10.374], [1.891, 2.315, 9.737], [4.294, 6.566, 7.725], [7.855, 8.959, 2.462], [10.916, 1.108, 5.455], [0.688, 3.835, 4.041]], "In": [[3.416, 8.431, 2.53], [9.228, 7.645, 10.736], [5.318, 8.673, 5.319], [8.242, 10.776, 5.238], [6.671, 5.49, 9.434], [5.342, 0.304, 8.007], [9.435, 2.883, 10.53], [2.924, 3.257, 1.999], [3.378, 5.818, 4.509], [3.336, 0.23, 0.324], [2.687, 0.408, 4.086], [0.718, 5.251, 0.36], [0.139, 1.063, 2.134], [0.597, 7.417, 7.855], [7.696, 8.347, 7.866], [5.831, 2.764, 0.155], [2.4, 10.585, 7.641]], "O": [[9.714, 5.795, 0.909], [9.351, 2.779, 8.119], [3.009, 3.485, 10.786], [0.328, 3.667, 9.953], [0.871, 10.319, 3.12], [3.423, 7.971, 4.525], [1.597, 0.265, 5.798], [0.212, 2.884, 5.75], [4.586, 1.28, 4.193], [8.192, 6.781, 9.151], [9.774, 4.085, 3.737], [7.239, 8.551, 0.313], [4.613, 4.701, 8.748], [0.778, 1.311, 8.551], [2.527, 6.203, 10.838], [7.552, 3.649, 10.041], [7.602, 7.093, 2.454], [6.48, 1.407, 9.503], [7.099, 1.11, 4.07], [3.434, 0.793, 9.155], [4.357, 1.823, 1.373], [5.581, 6.401, 4.233], [0.865, 9.5, 8.49], [8.345, 6.268, 5.024], [7.11, 9.333, 6.17], [4.865, 7.434, 1.439], [7.52, 4.567, 2.541], [9.784, 0.208, 6.637], [7.026, 4.581, 7.529], [2.236, 3.402, 8.082], [10.588, 7.195, 3.747], [5.071, 6.978, 9.468], [4.356, 5.133, 6.264], [7.724, 10.687, 1.726], [6.261, 9.616, 9.048], [0.297, 7.286, 10.025], [1.495, 1.243, 0.44], [5.905, 7.136, 6.882], [3.23, 9.132, 10.622], [10.876, 5.523, 7.531], [4.96, 2.313, 7.013], [9.632, 2.416, 1.584], [8.925, 9.448, 9.354], [9.201, 0.86, 10.118], [1.558, 8.003, 1.686], [5.504, 4.888, 0.354], [1.734, 4.87, 5.09], [9.761, 8.185, 6.88], [8.964, 9.217, 4.044], [5.474, 10.564, 0.467], [1.62, 2.142, 3.36], [7.076, 1.111, 6.73], [2.684, 7.371, 7.753], [9.74, 1.196, 4.009], [6.871, 2.111, 1.768], [6.838, 3.524, 4.965], [6.054, 9.454, 3.415], [1.209, 4.464, 2.215], [4.159, 4.75, 2.814], [9.658, 8.832, 1.453], [3.634, 10.47, 2.42], [4.212, 10.125, 6.651]], "Zr": [[5.294, 8.553, 10.67], [0.253, 3.678, 7.596], [8.244, 2.67, 3.17], [7.424, 2.687, 8.009], [7.565, 10.611, 10.627], [9.186, 5.823, 2.876], [5.755, 0.41, 2.524], [10.261, 10.853, 8.551], [5.901, 5.826, 2.3], [6.67, 5.429, 5.683]]}}, "run_times": ["melt and quench on the learned potential PET-MAD-S 1.6 (with VASP's single points, to correct its pressure), 6 runs (97 to 100 atoms): 2,510 to 8,035 s each on 16 vCPUs (AMD EPYC, Intel Xeon).", "r²SCAN+rVV10 relaxation in VASP, 6 runs (97 to 100 atoms): 818 to 6,525 s each on 16 vCPUs (AMD EPYC, Intel Xeon).", "r²SCAN response to a field in VASP, 4 runs (100 atoms): 1,293 to 2,682 s each on 16 vCPUs (AMD EPYC, Intel Xeon).", "r²SCAN+rVV10 force constants in VASP, 4 runs (100 atoms): 1,305 to 3,976 s each on 16 vCPUs (AMD EPYC, Intel Xeon).", "r²SCAN+rVV10 elastic constants in VASP, 6 runs (97 to 100 atoms): 2,246 to 4,847 s each on 16 vCPUs (AMD EPYC, Intel Xeon).", "HSE06 levels in VASP, 4 runs (100 atoms): 245 to 439 s each on 16 vCPUs (AMD EPYC, Intel Xeon).", "r²SCAN optical spectrum in VASP, 4 runs (100 atoms): 1,304 to 2,381 s each on 16 vCPUs (AMD EPYC, Intel Xeon)."]}